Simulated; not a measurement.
{"formula": "Ag2HfSn", "space_group": "P4/mmm", "property": "electric field gradients and quadrupole couplings", "method": {"name": "r²SCAN", "program": "dft", "known_error": "In our tests on 74 crystals, 83 quadrupole couplings of various elements lay typically 10% from the measured ones, and within 25% four times in five, though small ones can be far off."}, "notes": ["The gradients are for atoms at rest. Vzz is the tensor's principal value of largest size. A coupling is the size of eQVzz/h, for the isotope's tabulated quadrupole moment Q (Stone, IAEA, INDC(NDS)-0833, 2021).", "Spin–orbit coupling is left out, which can move the gradients at and beside Hf and Sn. In our tests it moved some heavy elements' by next to nothing, and Bi's in Bi₂Se₃ by over half."], "caution": "Some of these results are doubtful; see the notes after them.", "structure": {"cell": {"a": 4.126, "c": 4.624}, "sites": [["Ag", "2e", 0, 0.5, 0.5], ["Hf", "1a", 0, 0, 0], ["Sn", "1c", 0.5, 0.5, 0]], "relaxed_in": "r²SCAN", "starting_structure": "a calculated one from the Alexandria database"}, "values": {"sites": {"Ag": {"Vzz_1e21_V_per_m2": 4.27, "asymmetry": 0.25}, "Hf": {"Vzz_1e21_V_per_m2": 5.83, "asymmetry": 0.0, "Vzz_axis": "along c", "isotope": "177Hf", "quadrupole_coupling_size_MHz": 475, "highest_NQR_line_MHz": 102}, "Sn": {"Vzz_1e21_V_per_m2": 27.7, "asymmetry": 0.0}}}, "ground_state": {"method": "r²SCAN", "program": "dft", "energy_above_hull_meV_per_atom": 106, "magnetic_order": "none"}, "notes_on_the_results": {"notes": ["At Ag and Sn, a coarser mesh of k-points may change the gradient by up to a quarter, or by 0.04 × 10²¹ V/m² where it is small."]}, "run_times": {"this_property": ["r²SCAN single point with electric field gradients (4 atoms, 12,274 k-points): 52 s on 16 vCPUs (Intel Xeon).", "r²SCAN single point with electric field gradients (4 atoms, 4,704 k-points): 32 s on 4 vCPUs (Intel Xeon).", "Together these used 16 vCPU-minutes."]}}